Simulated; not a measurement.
{"formula": "C4H6N6O3", "space_group": "C2/c", "property": "band gap under pressure", "method": {"name": "r²SCAN+rVV10, from cells of slightly less and more volume with the shape and atoms relaxed, at 0 K", "program": "dft", "known_error": "In our tests of r²SCAN on nine mostly stiff crystals without moments, the gap's dE/d ln V was on average 1.0 eV from the measured one and its dE/dP 7 meV per GPa, though a soft crystal's error per GPa can be many times that."}, "notes": ["Its molecules, chains or layers are only weakly bound to one another, so the modulus, and any slope per GPa, is rough.", "The remaining notes are on the crystal's structure and ground state.", "In a crystal of molecules, the gap in r²SCAN+rVV10 was typically 35 to 45% narrower than by G₀W₀ in our tests."], "caution": "Some of these results are doubtful; see the notes after them.", "structure": {"cell": {"a": 12.711, "b": 8.896, "c": 6.804, "beta": 114.67}, "sites": [["C", "8f", 0.054, 0.126, 0.2401], ["C", "8f", 0.1203, 0.2455, 0.1958], ["H", "8f", 0.0698, 0.4596, 0.4623], ["H", "8f", 0.2266, 0.202, 0.8134], ["H", "8f", 0.2327, 0.3836, 0.7201], ["O", "4e", 0, 0.8992, 0.25], ["O", "8f", 0.1282, 0.4617, 0.0393], ["N", "8f", 0.0623, 0.3659, 0.1073], ["N", "8f", 0.0855, 0.0138, 0.7377], ["N", "8f", 0.2298, 0.2177, 0.2269]], "relaxed_in": "r²SCAN+rVV10", "starting_structure": "a measured one from the Crystallography Open Database"}, "values": {"gap_slope_with_pressure_meV_per_GPa": 20.0, "gap_slope_with_log_volume_eV": -0.3, "least_direct_gap_slope_with_log_volume_eV": -0.28, "hydrostatic_bulk_modulus_GPa": 14.9}, "ground_state": {"method": "r²SCAN+rVV10", "program": "dft", "energy_above_hull_meV_per_atom": 453, "band_gap_eV": 2.46, "magnetic_order": "none"}, "notes_on_the_results": {"notes": ["With 2% less and more volume (steps of 0.02 in ln V), and the shape and atoms relaxed, the pressure changes by +0.32 and −0.27 GPa, which is a bulk modulus of 14.9 GPa. Each 1% of volume changes a by 0.24%, b by −0.04% and c by 0.58%, and the angles too.", "The r²SCAN+rVV10 gap changes by +5 meV when squeezed and by −7 meV when stretched, so dE/d ln V is −0.30 eV and dE/dP is 20.0 meV per GPa.", "The gap stays direct, so the least direct gap has nearly the same slope.", "A slope of under 1 eV in the volume is within the method's error, so even its sign is unsure.", "The remaining notes are on the crystal's structure and ground state.", "Its volume ends 6% smaller than in the measured structure from which it began. The calculation leaves out thermal and zero-point expansion."]}, "run_times": {"this_property": ["r²SCAN+rVV10 relaxation in a fixed cell, 7 runs (38 atoms, 126 k-points): from 22 s (4 steps) to 97 s (9 steps) on 16 vCPUs (Intel Xeon), summing to 5.0 min.", "r²SCAN+rVV10 single point with band energies, 3 runs (38 atoms, 30 k-points): from 9 s to 12 s (both of those: bands at 35 k-points) on 16 vCPUs (Intel Xeon), summing to 33 s.", "Together these used 89 vCPU-minutes."]}}